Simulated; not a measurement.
{"formula": "MgV6O14(OH)2·2H2O", "space_group": "P1", "property": "electric field gradients and quadrupole couplings", "method": {"name": "r²SCAN+U (U = 1 eV on V)", "program": "dft", "known_error": "In our tests on 74 crystals, none a known magnet or with a U, 83 quadrupole couplings lay typically 10% from the measured ones, but small ones can be far off, and in four salts with nearly degenerate d orbitals Fe's Mössbauer splittings were mostly 1.6 to 3 times too large."}, "notes": ["The gradients are for atoms at rest. Vzz is the tensor's principal value of largest size. A coupling is the size of eQVzz/h, for the isotope's tabulated quadrupole moment Q (Stone, IAEA, INDC(NDS)-0833, 2021). A site's number counts its element's sites in the structure's order.", "The gradients are those of the magnetic state, whose order, uneven filling of the orbitals or slight distortion can give a site a gradient or an asymmetry that the structure's symmetry forbids. Where it makes a site's atoms differ, the largest is given. An NQR line leaves out the hyperfine field of that order, which would split it.", "Our tests had no ²H. Where water or a CH₃, NH₃ or NH₄ group turns, a measured coupling is an average, and can be far smaller.", "The remaining notes are on the crystal's structure and ground state.", "r²SCAN+U can choose the wrong magnetic order, or give one to a crystal that really has none.", "A U can give moments to a compound with one d electron that really has none, as it does the metal SrVO₃, and VO₂, whose ions really pair."], "caution": "Some of these results are doubtful; see the notes after them.", "structure": {"cell": {"a": 5.208, "b": 8.298, "c": 9.029, "alpha": 99.29, "beta": 92.4, "gamma": 113.97}, "sites": [["Mg", "1a", -0.1889, -0.0328, -0.0623], ["V", "1a", 0.0132, 0.2975, 0.6676], ["V", "1a", 0.2732, 0.4029, 0.1721], ["V", "1a", 0.4186, 0.1816, 0.4464], ["V", "1a", 0.4463, 0.1977, 0.8431], ["V", "1a", 0.8701, 0.5286, 0.3986], ["V", "1a", 0.8711, 0.552, 0.9996], ["O", "1a", 0.0877, 0.1405, 0.7966], ["O", "1a", 0.0123, 0.2103, 0.1057], ["O", "1a", 0.0992, 0.1603, 0.5008], ["O", "1a", 0.1939, 0.5671, 0.0646], ["O", "1a", 0.176, 0.5295, 0.3404], ["O", "1a", 0.3106, 0.4696, 0.7135], ["O", "1a", 0.4699, 0.0388, 0.9161], ["O", "1a", 0.3736, 0.0024, 0.3301], ["O", "1a", 0.4948, 0.3509, 0.3199], ["O", "1a", 0.5054, 0.3742, 1.0097], ["O", "1a", 0.5251, 0.1028, 0.637], ["O", "1a", 0.6229, 0.8169, 0.7187], ["O", "1a", 0.6402, 0.8813, 0.1268], ["O", "1a", 0.7773, 0.6194, 0.2131], ["O", "1a", 0.796, 0.358, 0.5221], ["O", "1a", 0.8039, 0.3791, 0.8248], ["O", "1a", 0.9321, 0.7108, 0.5168], ["O", "1a", 0.9106, 0.7382, 0.9479], ["H", "1a", 0.4704, 0.7667, 0.1039], ["H", "1a", 0.4743, 0.9742, 0.6269], ["H", "1a", 0.5833, 0.9578, 0.1995], ["H", "1a", 0.4884, 0.6924, 0.7178], ["H", "1a", 0.7549, 0.8003, 0.6498], ["H", "1a", 0.8286, 0.7482, 0.2349]], "relaxed_in": "r²SCAN+U (U = 1 eV on V)", "starting_structure": "a calculated one from the Alexandria database"}, "values": {"sites": {"Mg": {"Vzz_1e21_V_per_m2": -1.5, "asymmetry": 0.82, "isotope": "25Mg", "quadrupole_coupling_size_MHz": 7.22, "highest_NQR_line_MHz": 1.97}, "V1": {"Vzz_1e21_V_per_m2": 6.02, "asymmetry": 0.2, "Vzz_axis": "towards a neighbouring O", "isotope": "51V", "quadrupole_coupling_size_MHz": 7.57, "highest_NQR_line_MHz": 1.62}, "V2": {"Vzz_1e21_V_per_m2": 7.97, "asymmetry": 0.09, "Vzz_axis": "towards a neighbouring O", "isotope": "51V", "quadrupole_coupling_size_MHz": 10.0, "highest_NQR_line_MHz": 2.15}, "V3": {"Vzz_1e21_V_per_m2": 5.67, "asymmetry": 0.45, "Vzz_axis": "at 81° to its shortest bond (to O)", "isotope": "51V", "quadrupole_coupling_size_MHz": 7.13, "highest_NQR_line_MHz": 1.5}, "V4": {"Vzz_1e21_V_per_m2": 4.68, "asymmetry": 0.95, "Vzz_axis": "at 50° to its shortest bond (to O)", "isotope": "51V", "quadrupole_coupling_size_MHz": 5.89, "highest_NQR_line_MHz": 1.14}, "V5": {"Vzz_1e21_V_per_m2": 5.32, "asymmetry": 0.28, "Vzz_axis": "at 81° to its shortest bond (to O)", "isotope": "51V", "quadrupole_coupling_size_MHz": 6.69, "highest_NQR_line_MHz": 1.42}, "V6": {"Vzz_1e21_V_per_m2": 5.18, "asymmetry": 0.2, "Vzz_axis": "at 74° to its shortest bond (to O)", "isotope": "51V", "quadrupole_coupling_size_MHz": 6.52, "highest_NQR_line_MHz": 1.39}, "O1": {"Vzz_1e21_V_per_m2": -2.31, "asymmetry": 0.52, "isotope": "17O", "quadrupole_coupling_size_MHz": 1.43, "highest_NQR_line_MHz": 0.41}, "O2": {"Vzz_1e21_V_per_m2": 0.7, "asymmetry": 0.87, "isotope": "17O", "quadrupole_coupling_size_MHz": 0.432, "highest_NQR_line_MHz": 0.117}, "O3": {"Vzz_1e21_V_per_m2": -3.73, "asymmetry": 0.21, "isotope": "17O", "quadrupole_coupling_size_MHz": 2.31, "highest_NQR_line_MHz": 0.687}, "O4": {"Vzz_1e21_V_per_m2": 2.34, "asymmetry": 0.89, "isotope": "17O", "quadrupole_coupling_size_MHz": 1.45, "highest_NQR_line_MHz": 0.39}, "O5": {"Vzz_1e21_V_per_m2": -3.34, "asymmetry": 0.67, "isotope": "17O", "quadrupole_coupling_size_MHz": 2.06, "highest_NQR_line_MHz": 0.577}, "O6": {"Vzz_1e21_V_per_m2": -1.93, "asymmetry": 1.0, "isotope": "17O", "quadrupole_coupling_size_MHz": 1.19, "highest_NQR_line_MHz": 0.316}, "O7": {"Vzz_1e21_V_per_m2": -1.68, "asymmetry": 0.53, "isotope": "17O", "quadrupole_coupling_size_MHz": 1.04, "highest_NQR_line_MHz": 0.297}, "O8": {"Vzz_1e21_V_per_m2": -2.66, "asymmetry": 0.91, "isotope": "17O", "quadrupole_coupling_size_MHz": 1.64, "highest_NQR_line_MHz": 0.441}, "O9": {"Vzz_1e21_V_per_m2": -5.26, "asymmetry": 0.27, "isotope": "17O", "quadrupole_coupling_size_MHz": 3.26, "highest_NQR_line_MHz": 0.964}, "O10": {"Vzz_1e21_V_per_m2": -4.73, "asymmetry": 0.35, "isotope": "17O", "quadrupole_coupling_size_MHz": 2.92, "highest_NQR_line_MHz": 0.857}, "O11": {"Vzz_1e21_V_per_m2": 8.89, "asymmetry": 0.75, "isotope": "17O", "quadrupole_coupling_size_MHz": 5.5, "highest_NQR_line_MHz": 1.52}, "O12": {"Vzz_1e21_V_per_m2": -12.4, "asymmetry": 0.79, "isotope": "17O", "quadrupole_coupling_size_MHz": 7.66, "highest_NQR_line_MHz": 2.1}, "O13": {"Vzz_1e21_V_per_m2": -12.4, "asymmetry": 0.77, "isotope": "17O", "quadrupole_coupling_size_MHz": 7.71, "highest_NQR_line_MHz": 2.12}, "O14": {"Vzz_1e21_V_per_m2": 8.77, "asymmetry": 0.92, "isotope": "17O", "quadrupole_coupling_size_MHz": 5.43, "highest_NQR_line_MHz": 1.46}, "O15": {"Vzz_1e21_V_per_m2": -5.63, "asymmetry": 0.25, "isotope": "17O", "quadrupole_coupling_size_MHz": 3.49, "highest_NQR_line_MHz": 1.03}, "O16": {"Vzz_1e21_V_per_m2": -5.02, "asymmetry": 0.23, "isotope": "17O", "quadrupole_coupling_size_MHz": 3.11, "highest_NQR_line_MHz": 0.923}, "O17": {"Vzz_1e21_V_per_m2": -2.8, "asymmetry": 0.74, "isotope": "17O", "quadrupole_coupling_size_MHz": 1.73, "highest_NQR_line_MHz": 0.479}, "O18": {"Vzz_1e21_V_per_m2": -2.86, "asymmetry": 0.18, "isotope": "17O", "quadrupole_coupling_size_MHz": 1.77, "highest_NQR_line_MHz": 0.528}, "H1": {"Vzz_1e21_V_per_m2": 3.26, "asymmetry": 0.12, "isotope": "2H", "quadrupole_coupling_size_MHz": 0.225, "highest_NQR_line_MHz": 0.175}, "H2": {"Vzz_1e21_V_per_m2": 3.73, "asymmetry": 0.06, "isotope": "2H", "quadrupole_coupling_size_MHz": 0.258, "highest_NQR_line_MHz": 0.197}, "H3": {"Vzz_1e21_V_per_m2": 3.53, "asymmetry": 0.11, "isotope": "2H", "quadrupole_coupling_size_MHz": 0.244, "highest_NQR_line_MHz": 0.19}, "H4": {"Vzz_1e21_V_per_m2": 3.34, "asymmetry": 0.12, "isotope": "2H", "quadrupole_coupling_size_MHz": 0.231, "highest_NQR_line_MHz": 0.181}, "H5": {"Vzz_1e21_V_per_m2": 3.43, "asymmetry": 0.11, "isotope": "2H", "quadrupole_coupling_size_MHz": 0.237, "highest_NQR_line_MHz": 0.184}, "H6": {"Vzz_1e21_V_per_m2": 3.88, "asymmetry": 0.06, "isotope": "2H", "quadrupole_coupling_size_MHz": 0.268, "highest_NQR_line_MHz": 0.205}}}, "ground_state": {"method": "r²SCAN+U", "program": "dft", "energy_above_hull_meV_per_atom": 27, "magnetic_order": "ferrimagnetic"}, "notes_on_the_results": {"notes": ["By Löwdin's projections, V1's d orbitals hold 3.23 electrons, and dxy + dx²−y² − (dxz + dyz)/2 − dz² is +0.29, with z along the axis of Vzz; V2's d orbitals hold 3.22 electrons, and dxy + dx²−y² − (dxz + dyz)/2 − dz² is +0.31, with z along the axis of Vzz; V3's d orbitals hold 3.22 electrons, and dxy + dx²−y² − (dxz + dyz)/2 − dz² is +0.21, with z along the axis of Vzz. These counts move charge from anions to cations, so they compare only between sites with like neighbours, and to about 0.03 electron. A positive imbalance makes Vzz more positive, but uneven p orbitals, which aren't counted, often outweigh it.", "Where the asymmetry is near 1, Vzz's sign and axis say little.", "The remaining notes are on the crystal's structure and ground state.", "The crystal's relaxation moved far from the starting structure.", "Its opposed V moments are equal, as in an antiferromagnet, and it counts as ferrimagnetic only because no symmetry relates their sites.", "The electrons with a U may settle in several states, and this is the lowest that a search found in this cell."]}, "run_times": {"this_property": ["r²SCAN+U single point with electric field gradients (31 atoms, 128 k-points, spin-polarised): 2.8 min on 16 vCPUs (Intel Xeon).", "r²SCAN+U single point (31 atoms, 128 k-points, spin-polarised): 2.3 min on 16 vCPUs (AMD EPYC).", "Together these used 81 vCPU-minutes."]}}